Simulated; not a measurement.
{"formula": "RbNaZn2P2", "space_group": "P-3m1", "property": "point defect", "of": {"defect": "Na on Zn's site"}, "method": {"name": "HSE06 supercell at one k-point, with the atoms held where r²SCAN left them after a search in PBEsol, and corrected for its size", "program": "VASP 6.6.1, with our DFT code for the band gap and the permittivities, and pydefect 0.10.1 for the correction", "known_error": "This sort of defect wasn't checked systematically, but donors' levels deeper than 0.1 eV were 0.3 eV from measured ones on average, and anion vacancies' 0.5 eV; it binds localised holes less deeply than our study in r²SCAN, by up to 2 eV in the widest gaps."}, "notes": ["Charges from +1 to −1 were calculated, in a supercell of 54 atoms whose images lie 11.9 Å apart. There, at one mean-value k-point, away from Γ, VASP relaxed nine defect structures with PBEsol, and then, with r²SCAN, the best at each charge that the defect held. A relaxation stops, often at its first step in the second functional, once it is predicted to gain under 4 meV more in the first or 8 meV in the second, and that gain is counted. One that runs out of steps may have up to 50 meV left. The size correction (after Kumagai and Oba) uses a static permittivity of 8.8 to 13.1 by axis.", "Only the nearest neighbours are listed, so longer bonds may be left out.", "The remaining notes are on the crystal's structure and ground state.", "The gap in r²SCAN is typically 20 to 30% too narrow, by our tests."], "structure": {"cell": {"a": 4.046, "c": 9.678}, "sites": [["Rb", "1a", 0, 0, 0], ["Na", "1b", 0, 0, 0.5], ["Zn", "2d", "1/3", "2/3", 0.2854], ["P", "2d", "1/3", "2/3", 0.7206]], "relaxed_in": "r²SCAN", "starting_structure": "a calculated one from the Open Quantum Materials Database"}, "values": {"host_band_gap_eV": 1.61, "stable_charges": [0, -1], "further_charges_may_be_stable": true, "transition_levels": [{"charges": "0/-1", "above_valence_band_eV": 0.47, "below_conduction_band_eV": 1.15}]}, "ground_state": {"method": "r²SCAN", "program": "our DFT code", "energy_above_hull_meV_per_atom": 0, "magnetic_order": "none"}, "notes_on_the_results": {"notes": ["VASP then ran HSE06 on three of the defect's structures and on the perfect cell, with the atoms held. Those are the states that were stable in r²SCAN or might become so, and the hybrid hasn't tested any other charge. The valence-band top is the perfect cell's highest level, moved by r²SCAN's step from its k-point to the true top, and the gap of 1.6 eV is HSE06's by our DFT code.", "As the Fermi level rises through the gap, the defect's charge goes from 0 to −1. (0/−1) lies 0.47 eV above the valence-band top and 1.15 eV below the conduction-band bottom. No positive state was found to be stable in the gap (but no starting structure put a second hole into the first one's distortion).", "Counting from the valence-band top, the study from r²SCAN's energies, in the same gap, has (0/−1) at 0.68 eV. That study's energy at a charge of 0 isn't plain r²SCAN's, whose self-interaction tends to spread a carrier. The trapped hole's energy is taken from its orbital, as calculated in the same structure without that carrier.", "At a charge of −1, it has 4 P at 2.62 to 3.13 Å and 3 Na at 2.88 Å, where Zn had 3 P at 2.34 Å, and lies 0.9 Å off the site. At a charge of 0, with one unpaired electron and 35% of the atoms' spin on one P, it has 4 P at 2.67 to 3.09 Å and 3 Na at 2.89 Å, where Zn had 3 P at 2.34 Å, and lies 0.9 Å off the site.", "With self-interaction taken out, the study in r²SCAN traps a hole 0.68 eV from the valence-band top, at a charge of 0. Methods can differ by half an eV or more on such a carrier, even on one structure."]}, "run_times": {"this_property": ["Our DFT code, r²SCAN single point (6 atoms, 72 k-points): 6 s on 4 vCPUs (Intel Xeon).", "Our DFT code, HSE06 single point with band energies (6 atoms, 144 k-points, bands at 4 k-points): 75 s on 16 vCPUs (Intel Xeon).", "Our DFT code, r²SCAN single point with band energies (6 atoms, 144 k-points, bands at 4 k-points): 6 s on 4 vCPUs (Intel Xeon).", "Our DFT code, r²SCAN DFPT Γ-point phonons, permittivity and Born charges with their ground state (6 atoms, 243 k-points, 576-point k-mesh for the density and further k-points of its own for the field's response): 56 s on 16 vCPUs (Intel Xeon).", "pydefect, finite-size charge corrections, 12 runs: 1 to 4 s each on 4 vCPUs (AMD EPYC), summing to 25 s.", "Its runs, timed or not, include those on the perfect crystal, and the semilocal search for the defect's structures."]}}